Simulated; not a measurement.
{"formula": "LiInTeSe", "space_group": "Cc", "property": "electric field gradients and quadrupole couplings", "method": {"name": "r²SCAN+rVV10", "program": "dft", "known_error": "In our tests on 74 crystals, 83 quadrupole couplings of various elements lay typically 10% from the measured ones, and within 25% four times in five, though small ones can be far off."}, "notes": ["The gradients are for atoms at rest. Vzz is the tensor's principal value of largest size. A coupling is the size of eQVzz/h, for the isotope's tabulated quadrupole moment Q (Stone, IAEA, INDC(NDS)-0833, 2021).", "Spin–orbit coupling is left out, which can move the gradients at and beside In and Te. In our tests it moved some heavy elements' by next to nothing, and Bi's in Bi₂Se₃ by over half.", "The remaining notes are on the crystal's structure and ground state.", "The gap in r²SCAN+rVV10 is typically 20 to 30% too narrow, by our tests.", "With spin–orbit coupling a gap in r²SCAN+rVV10 is usually too narrow, so it needn't be nearer the real one than the gap without."], "caution": "Some of these results are doubtful; see the notes after them.", "structure": {"cell": {"a": 8.766, "b": 8.769, "c": 7.408, "beta": 125.15}, "sites": [["Li", "4a", 0, 0.145, 0], ["In", "4a", 0.0274, 0.3822, 0.5004], ["Te", "4a", 0.1392, 0.117, 0.7511], ["Se", "4a", 0.1472, 0.3748, 0.2497]], "relaxed_in": "r²SCAN+rVV10", "starting_structure": "a calculated one from the Open Quantum Materials Database"}, "values": {"sites": {"Li": {"Vzz_1e21_V_per_m2": 0.057, "asymmetry": 0.93, "isotope": "7Li", "quadrupole_coupling_size_MHz": 0.056, "highest_NQR_line_MHz": 0.032}, "In": {"Vzz_1e21_V_per_m2": 0.62, "asymmetry": 0.55, "Vzz_axis": "at 28° to its shortest bond (to Se)", "isotope": "115In", "quadrupole_coupling_size_MHz": 11.5, "highest_NQR_line_MHz": 1.87}, "Te": {"Vzz_1e21_V_per_m2": -38.1, "asymmetry": 0.58}, "Se": {"Vzz_1e21_V_per_m2": -22.5, "asymmetry": 0.74}}}, "ground_state": {"method": "r²SCAN+rVV10", "program": "dft", "energy_above_hull_meV_per_atom": 7, "magnetic_order": "none"}, "notes_on_the_results": {"notes": ["By Löwdin's projections, In's p orbital along the axis of Vzz holds 0.54 electrons, and the two across it 0.55 each on average. These counts move charge from anions to cations, so they compare only between sites with like neighbours, and to about 0.03 electron. In our tests an imbalance of under 0.2 electron followed the gradient poorly.", "Where the asymmetry is near 1, Vzz's sign and axis say little."]}, "run_times": {"this_property": ["r²SCAN+rVV10 single point with electric field gradients (8 atoms, 180 k-points): 45 s on 4 vCPUs (Intel Xeon).", "r²SCAN+rVV10 single point (8 atoms, 180 k-points): 58 s on 4 vCPUs (Intel Xeon).", "Together these used 6.9 vCPU-minutes."]}}